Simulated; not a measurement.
{"formula": "Y4Ru2Rh", "space_group": "R-3m", "property": "electric field gradients and quadrupole couplings", "method": {"name": "r²SCAN", "program": "dft", "known_error": "In our tests on 74 crystals, 83 quadrupole couplings of various elements lay typically 10% from the measured ones, and within 25% four times in five, though small ones can be far off."}, "notes": ["The gradients are for atoms at rest. Vzz is the tensor's principal value of largest size. A coupling is the size of eQVzz/h, for the isotope's tabulated quadrupole moment Q (Stone, IAEA, INDC(NDS)-0833, 2021). A site's number counts its element's sites in the structure's order."], "caution": "Some of these results are doubtful; see the notes after them.", "structure": {"cell": {"a": 4.802, "c": 23.366}, "sites": [["Y", "6c", 0, 0, 0.1258], ["Y", "6c", 0, 0, 0.3768], ["Ru", "6c", 0, 0, 0.2518], ["Rh", "3a", 0, 0, 0]], "relaxed_in": "r²SCAN", "starting_structure": "a calculated one from the Alexandria database"}, "values": {"sites": {"Y1": {"Vzz_1e21_V_per_m2": -3.42, "asymmetry": 0.0}, "Y2": {"Vzz_1e21_V_per_m2": 3.43, "asymmetry": 0.0}, "Ru": {"Vzz_1e21_V_per_m2": -0.97, "asymmetry": 0.0, "Vzz_axis": "along c (towards a neighbouring Y)", "isotope": "101Ru", "quadrupole_coupling_size_MHz": 10.8, "highest_NQR_line_MHz": 3.25}, "Rh": {"Vzz_1e21_V_per_m2": 0.5, "asymmetry": 0.0}}}, "ground_state": {"method": "r²SCAN", "program": "dft", "energy_above_hull_meV_per_atom": 73, "magnetic_order": "none"}, "notes_on_the_results": {"notes": ["At Ru, a coarser mesh of k-points changes the gradient by 6%.", "By Löwdin's projections, Ru's d orbitals hold 7.67 electrons, and dxy + dx²−y² − (dxz + dyz)/2 − dz² is −0.01, with z along the axis of Vzz. These counts move charge from anions to cations, so they compare only between sites with like neighbours, and to about 0.03 electron. A positive imbalance makes Vzz more positive, but uneven p orbitals, which aren't counted, often outweigh it.", "At Y1, Y2 and Rh, a coarser mesh of k-points may change the gradient by up to a quarter, or by 0.04 × 10²¹ V/m² where it is small."]}, "run_times": {"this_property": ["r²SCAN single point with electric field gradients (7 atoms, 2,916 k-points): 13 s on 16 vCPUs (AMD EPYC).", "r²SCAN single point with electric field gradients (7 atoms, 1,323 k-points): 32 s on 4 vCPUs (Intel Xeon).", "r²SCAN single point (7 atoms, 700 k-points): 16 s on 4 vCPUs (AMD EPYC).", "Together these used 6.7 vCPU-minutes."]}}